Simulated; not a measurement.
{"formula": "Sr2ZrNbO6", "space_group": "Fm-3m", "property": "orbital make-up of the electronic states", "method": {"name": "r²SCAN, with Löwdin's projections of the states", "program": "our DFT code", "known_error": "In our tests on 61 crystals, our DFT code and VASP agreed within 0.05 eV on a centre and 1 point on a share nine times in ten, but another choice of orbitals often changes a share by 10 to 60% of itself, and typically moves a centre by 0.1 eV, or by 0.3 for an early metal's d and 0.7 for a metal's p."}, "notes": ["Our DFT code projects the states on free atoms' orbitals, made orthogonal by Löwdin's method, and our own script averages over energy, so counts and shares are approximate.", "A shell's centre is the mean energy of the middle 80% of its filled states, over all its element's atoms, and its marks are the means around their 10% and 90% points. Its count includes its share of the bonds, so a formally empty shell has one too.", "What a shell has below the lowest energy that is counted, as in the 2s bands of N, O and F, is left out, so its count can be short.", "Energies are from the Fermi level, and states are counted down to −12 eV. A shell may have gaps between its marks, so its centre is a mean and needn't be a level. Weight in a distant band can pull a mark far out, and the centre too.", "Densities of states are of both spins, and are converged to about 5%, except beside narrow peaks and in dips. Those at the Fermi level are averaged over about 0.1 eV, so beside a steep edge they take in its tail.", "The rest of the states lies in shells that aren't named, such as most elements' outer s, or in no orbital, as between the atoms. Most metals' empty p shells aren't projected on, so their neighbours' counts and shares take in part of that weight.", "The empty d shell of Sr is projected on for the shares, and not for the counts.", "The d shell of Sr is wide enough to take in part of the neighbours' states, so its weight at the Fermi level can be too high."], "values": {"filled_shells": {"Zr 4d": {"electrons_per_atom": 2.0, "centre_eV": -6.3, "lower_mark_eV": -8.1, "upper_mark_eV": -0.8}, "Nb 4d": {"electrons_per_atom": 2.8, "centre_eV": -6.27, "lower_mark_eV": -8.1, "upper_mark_eV": -0.2}, "O 2p": {"electrons_per_atom": 5.0, "centre_eV": -5.95, "lower_mark_eV": -7.7, "upper_mark_eV": -4.5}}, "states_at_the_fermi_level_per_eV_per_atom": 0.22, "mean_states_per_eV_per_atom_in_ranges_from_the_fermi_level": {"−1.5 to 0 eV": 0.067, "−0.3 to 0 eV": 0.2, "0 to 0.3 eV": 0.25, "0 to 1.5 eV": 0.33}, "shares_at_the_fermi_level_percent": {"Nb 4d": 57, "Zr 4d": 26, "O 2p": 9, "Sr 4d": 5, "the rest": 2}, "states_at_the_fermi_level_per_eV_per_atom_of_its_element": {"Sr 4d": 0.057, "Zr 4d": 0.58, "Nb 4d": 1.26, "O 2p": 0.034}}, "structure": {"cell": {"a": 8.183}, "sites": [["Sr", "8c", 0.25, 0.25, 0.25], ["Zr", "4a", 0, 0, 0], ["Nb", "4b", 0.5, 0.5, 0.5], ["O", "24e", 0.2545, 0, 0]], "relaxed_in": "r²SCAN", "starting_structure": "a calculated one from the Alexandria database"}, "ground_state": {"method": "r²SCAN", "program": "our DFT code", "energy_above_hull_meV_per_atom": 49, "magnetic_order": "none"}, "notes_on_the_results": {"notes": ["Within 1.5 eV of the Fermi level the density of states, per eV and atom and averaged over about 0.1 eV, is highest (0.57) at +0.80 eV. It stays above half of that from +0.33 to +1.28 eV. Unaveraged, it is under 0.002, as in a gap or a very light band, from about −3.98 to −0.68 eV."]}, "run_times": {"this_property": ["Our DFT code, r²SCAN single point with density of states, 2 runs (10 atoms, 8×8×8 k-mesh, 14×14×14 k-mesh for the density of states): 25 s each on 4 vCPUs (AMD EPYC).", "Of these, the runs added for the analysis of the shells (methods run: r²SCAN) used 1.7 vCPU-minutes.", "Of these, the runs added for the analysis of the Fermi level (methods run: r²SCAN) used 1.7 vCPU-minutes.", "A calculation may also rest on runs that weren't added for it."]}}